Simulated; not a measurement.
{"formula": "Cs2CrSe3", "space_group": "Cmcm", "property": "electric field gradients and quadrupole couplings", "method": {"name": "r²SCAN+rVV10", "program": "dft", "known_error": "In our tests on 74 crystals, none a known magnet or with a U, 83 quadrupole couplings lay typically 10% from the measured ones, but small ones can be far off, and in four salts with nearly degenerate d orbitals Fe's Mössbauer splittings were mostly 1.6 to 3 times too large."}, "notes": ["The gradients are for atoms at rest. Vzz is the tensor's principal value of largest size. A coupling is the size of eQVzz/h, for the isotope's tabulated quadrupole moment Q (Stone, IAEA, INDC(NDS)-0833, 2021). A site's number counts its element's sites in the structure's order.", "The gradients are those of the magnetic state, whose order, uneven filling of the orbitals or slight distortion can give a site a gradient or an asymmetry that the structure's symmetry forbids. Where it makes a site's atoms differ, the largest is given. An NQR line leaves out the hyperfine field of that order, which would split it.", "The remaining notes are on the crystal's structure and ground state.", "Without a U, r²SCAN+rVV10 can turn an insulating sulfide or selenide with moments into a metal, as r²SCAN did GaV₄S₈ in our tests, though most such metals had no gap in HSE06 either.", "r²SCAN+rVV10 can give a metal moments that are too large, or that the real one lacks, and can choose the wrong order."], "caution": "Some of these results are doubtful; see the notes after them.", "values": {"sites": {"Cs": {"Vzz_1e21_V_per_m2": 5.96, "asymmetry": 0.76, "isotope": "133Cs", "quadrupole_coupling_size_MHz": 0.494, "highest_NQR_line_MHz": 0.099}, "Cr": {"Vzz_1e21_V_per_m2": 5.38, "asymmetry": 0.19, "Vzz_axis": "along b (towards a neighbouring Se)", "isotope": "53Cr", "quadrupole_coupling_size_MHz": 19.5, "highest_NQR_line_MHz": 9.81}, "Se1": {"Vzz_1e21_V_per_m2": 11.1, "asymmetry": 0.85}, "Se2": {"Vzz_1e21_V_per_m2": 10.5, "asymmetry": 0.92}}}, "structure": {"cell": {"a": 12.699, "b": 9.419, "c": 6.639}, "sites": [["Cs", "8g", 0.1521, 0.1628, 0.25], ["Cr", "4c", 0, 0.577, 0.25], ["Se", "4c", 0, 0.8246, 0.25], ["Se", "8e", 0.3702, 0, 0]], "relaxed_in": "r²SCAN+rVV10", "starting_structure": "a calculated one from the Open Quantum Materials Database"}, "ground_state": {"method": "r²SCAN+rVV10", "program": "dft", "energy_above_hull_meV_per_atom": 44, "magnetic_order": "ferromagnetic"}, "notes_on_the_results": {"notes": ["By Löwdin's projections, Cr's d orbitals hold 4.79 electrons, and dxy + dx²−y² − (dxz + dyz)/2 − dz² is +0.14, with z along the axis of Vzz. These counts move charge from anions to cations, so they compare only between sites with like neighbours, and to about 0.03 electron. A positive imbalance makes Vzz more positive, but uneven p orbitals, which aren't counted, often outweigh it.", "At Cs, Se1 and Se2, a coarser mesh of k-points may change the gradient by up to a quarter, or by 0.04 × 10²¹ V/m² where it is small.", "Where the asymmetry is near 1, Vzz's sign and axis say little."]}, "run_times": {"this_property": ["r²SCAN+rVV10 single point with electric field gradients, 2 runs (12 atoms, spin-polarised): 36 s (240 k-points) and 3.0 min (490 k-points) on 16 vCPUs.", "r²SCAN+rVV10 single point (12 atoms, 256 k-points, spin-polarised): 1.9 min on 16 vCPUs (Intel Xeon).", "Together these used 88 vCPU-minutes."]}}